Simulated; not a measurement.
{"property": "the formation energy and dipole of a step, from a vicinal face", "crystal": "bcc Mo", "terrace": "(110)", "step": "the step along [001]", "vicinal_face": "(750)", "PBEsol_sizes_ang": {"terraces' width": 13.27, "step's period": 3.13, "step's height": 2.21}, "series": ["The step along [001] on Mo(110), by the terraces' width", "The step along [001] between (110) terraces, on the (750) faces of bcc crystals, by the crystal"], "method": "Plane-wave PAW DFT in VASP 6.6.1, in r²SCAN+rVV10, PBEsol, RPBE and LDA, with the dataset Mo_pv (made for PBE), a cutoff of 400 eV and 0.3 eV of first-order Methfessel–Paxton smearing, from which the energies are extrapolated to none. In rVV10, b is 11.95. PBEsol relaxed the atoms, keeping their symmetry, until no force passed 0.006 eV/Å, with rough real-space projectors and 20 k-points in the whole zone. Each method's energy is a single point on that structure, stretched to the method's own bulk lattice, on 96 k-points in PBEsol and as dense a mesh in the others. Each slab's energy includes a small correction for the truncation of its Ewald sum. The runs have no spin. There is no spin–orbit, zero-point or thermal term. No reconstruction was tried, though some real faces and edges have one.", "definitions": "A vicinal face is a regular staircase of terraces and steps, each one layer high. The step's energy is the face's energy less that of its terraces, for each period or length of step, so it includes the steps' interaction at this spacing. The terraces' part is read from a straight line through the energies of relaxed flat slabs of 4 to 12 layers, whose single points have 1525 k-points, at as many Mo atoms for the area projected on the terrace. That fit, and the mean that gives the terrace's work function, weight the thicker slabs more. The dipole is the fall in the work function from the flat terrace's, times the face's area for each period of step and the vacuum's permittivity, and is positive with its positive end outward. Each slab was cut from the bulk crystal with a centre of inversion, so that its two faces are alike, and no atom is held. Lengths are in Å, and atoms are listed from the outermost in. Neighbours are those within 3.25 Å as cut. An atom's move and the mean change in its distances to them are from the slab as cut. Its d centre is the mean energy of its filled d states, relative to the Fermi level.", "known_errors": "This method missed our check against 13 measured step energies, some of which are free energies at high temperature. r²SCAN+rVV10's median error was 17% (PBEsol 11%, LDA 14%, RPBE 41%), within our mark of 20%, but only 61% of clearly different pairs came in the right order, where we asked for 80%. Its eight values on Cu, Ag, Pt and Pb were all within 20%, and two on TiN(100) within 31%. On Nb(110) it was five times the measured value, whose surface probably held oxygen. Its dipoles were 28% under the measured one on Cu(111), and 76% under on Pt(111). In PBEsol tests, steps' energies on Cu(111), Cu(100), Ru(0001), Mo(110) and Ir(111) stayed within ±1.5% in slabs 16 to 24 Å thick. Al's were up to 17% higher at 18 Å than at 24 Å with a denser k-mesh and wider smearing, and their dipoles were up to 3.5 times as large, or of the other sign. From 24 to 36 Å, four of Al's then stayed within ±3%, though their dipoles still moved by 10 to 28%. One on Ir(110) varied by ±9% from 18 to 30 Å, one on Pb(100) by ±10% from 18 to 24 Å, and one on Pb(111) by ±13% from 18 to 36 Å. On wide terraces of Cu and Ag, a k-mesh 1.7 times as dense each way moved them by 1 to 3%. Relaxing in each method moved those on Cu, Ru, Mo and TiN(100) by at most 0.5%. None of 13 steps found a lower structure when shaken in a cell twice as long.", "step_energy_meV_per_period": {"r²SCAN+rVV10": 730, "PBEsol": 676, "RPBE": 597, "LDA": 684}, "step_energy_meV_per_ang": {"r²SCAN+rVV10": 232.0, "PBEsol": 216.0, "RPBE": 188.2, "LDA": 219.7}, "agreement": "The methods agree on its sign, and their range is 20% of their mean.", "changes_in_PBEsol's_energy_per_period_in_numerical_checks": {"a slab about 13 Å thick in place of 18": "+6 meV (1%)", "a k-mesh about 1.25 times as coarse each way": "+7 meV (1%)", "the two flat slabs of the nearest thicknesses in place of the line through all": "-1 meV (0%)"}, "trial_with_spin": "In r²SCAN+rVV10, on the relaxation's k-mesh and begun with 1 μB on each transition-metal atom, the thinner slab kept no moment over 0.05 μB.", "vicinal_face's_surface_energy_J_per_m2": {"r²SCAN+rVV10": 3.586, "PBEsol": 3.35, "RPBE": 2.828, "LDA": 3.449}, "vicinal_face's_work_function_eV": {"r²SCAN+rVV10": 4.45, "PBEsol": 4.43, "RPBE": 4.16, "LDA": 4.63}, "step_dipole_debye_per_period": {"r²SCAN+rVV10": 0.27, "PBEsol": 0.253, "RPBE": 0.248, "LDA": 0.242}, "change_in_PBEsol's_dipole_on_the_thinner_slab": "-0.005 debye (2%)", "in_PBEsol": {"missing_neighbours_per_period_beyond_the_terraces'": 2.0, "estimate_from_the_terrace's_energy_and_square_roots_of_neighbour_counts_meV_per_period": 737, "fall_in_the_step's_energy_by_relaxation_meV_per_period": 237, "slab": {"face": "(750)", "atoms": {"Mo": 49}, "thickness_in_the_terrace's_layers": 8.2, "cell_ang": [[3.128, 0.0, 0.0], [1.564, 13.454, 0.0], [0.0, 0.0, 29.5]], "upper_face's_atoms_that_lack_neighbours": ["Mo at 1.56 11.85 23.29; 8 neighbours; moved by +0.00 -0.15 -0.19; bonds -3.4%; d centre -2.17 eV", "Mo at 3.13 9.84 23.03; 10 neighbours; moved by +0.00 +0.02 -0.08; bonds -1.8%; d centre -2.49 eV", "Mo at 1.56 7.65 22.64; 10 neighbours; moved by +0.00 +0.02 -0.11; bonds -1.0%; d centre -2.32 eV", "Mo at 3.13 5.47 22.30; 10 neighbours; moved by +0.00 +0.01 -0.08; bonds -1.0%; d centre -2.30 eV", "Mo at 1.56 3.29 21.96; 10 neighbours; moved by +0.00 +0.02 -0.06; bonds -1.1%; d centre -2.34 eV", "Mo at 3.13 1.12 21.65; 11 neighbours; moved by +0.00 +0.03 -0.01; bonds -0.3%; d centre -2.29 eV", "Mo at 3.13 12.38 21.33; 13 neighbours; moved by +0.00 +0.02 +0.04; bonds -0.6%; d centre -2.90 eV"]}}, "terrace's_surface_energy_J_per_m2": {"r²SCAN+rVV10": 3.357, "PBEsol": 3.135, "RPBE": 2.643, "LDA": 3.23}, "terrace's_work_function_eV": {"r²SCAN+rVV10": 4.69, "PBEsol": 4.66, "RPBE": 4.38, "LDA": 4.85}, "bulk_lattices_ang": {"r²SCAN+rVV10": {"a": 3.149}, "PBEsol": {"a": 3.128}, "RPBE": {"a": 3.174}, "LDA": {"a": 3.113}}, "run_times": ["r²SCAN+rVV10 fit of a bulk lattice, in VASP (1 atoms): 108 s on 16 vCPUs (AMD EPYC).", "PBEsol fit of a bulk lattice, in VASP (1 atoms): 34 s on 16 vCPUs (AMD EPYC).", "RPBE fit of a bulk lattice, in VASP (1 atoms): 27 s on 16 vCPUs (Intel Xeon).", "LDA fit of a bulk lattice, in VASP (1 atoms): 26 s on 16 vCPUs (Intel Xeon).", "PBEsol relaxation of a slab, in VASP, 2 runs (35 to 49 atoms): 394 to 664 s each on 32 vCPUs (AMD EPYC).", "r²SCAN+rVV10 single point of a slab, in VASP, 2 runs (35 to 49 atoms): 854 to 4,611 s each on 32 vCPUs (AMD EPYC).", "PBEsol relaxation of a slab, in VASP, 9 runs (4 to 12 atoms): 90 to 2,325 s each on 16 vCPUs (AMD EPYC).", "r²SCAN+rVV10 single point of a slab, in VASP, 9 runs (4 to 12 atoms): 275 to 2,699 s each on 16 vCPUs (AMD EPYC).", "PBEsol single point of a slab, in VASP, 3 runs (35 to 49 atoms): 790 to 2,319 s each on 32 vCPUs (AMD EPYC).", "PBEsol single point of a slab, in VASP, 9 runs (4 to 12 atoms): 87 to 1,060 s each on 16 vCPUs (AMD EPYC, Intel Xeon).", "RPBE single point of a slab, in VASP (49 atoms): 1,460 s on 32 vCPUs (Intel Xeon).", "RPBE single point of a slab, in VASP, 9 runs (4 to 12 atoms): 123 to 1,213 s each on 16 vCPUs (AMD EPYC, Intel Xeon).", "LDA single point of a slab, in VASP (49 atoms): 2,399 s on 32 vCPUs (AMD EPYC).", "LDA single point of a slab, in VASP, 9 runs (4 to 12 atoms): 108 to 1,365 s each on 16 vCPUs (AMD EPYC, Intel Xeon)."]}